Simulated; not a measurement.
{"formula": "K2PtCl4F2", "space_group": "I4/mmm", "property": "refractive index and optical absorption", "method": {"name": "r²SCAN by independent particles, moved to HSE06's gap, without excitons, local fields, phonons or spin–orbit coupling", "program": "dft", "known_error": "In our tests on 54 crystals with direct gaps over 1.2 eV, it missed the refractive index measured below the gap by 3% on average, while Abbe numbers were about a quarter too high, and absorption near the edge was often only half the measured."}, "notes": ["If p, d or f levels of Pt form a band edge, spin–orbit coupling mixes them, which can brighten a weak or forbidden transition, though not one that parity forbids, and can shrink the spread between polarisations.", "If this gap lies between the filled and the empty d levels of Pt, excitations within that shell can absorb light far below it.", "The onsets share the error of HSE06's gap. We have no test on such crystals, and in our tests on nine compounds of Pd, Pt or Ir without moments, none an oxide, fluoride or chloride, HSE06 missed the measured gap by 0.3 eV on average, either way.", "Coordinates of k are in the reciprocal axes of the conventional cell.", "The remaining notes are on the crystal's structure and ground state.", "In our tests on compounds of Rh, Ir, Pd, Pt or Au with oxygen or a halogen, the gap in r²SCAN was typically 30 to 50% narrower than HSE06's, which may itself be too wide.", "With spin–orbit coupling a gap in r²SCAN is usually too narrow, so it needn't be nearer the real one than the gap without."], "caution": "Some of these results are doubtful; see the notes after them.", "structure": {"cell": {"a": 6.786, "c": 9.093}, "sites": [["K", "4d", 0, 0.5, 0.25], ["Pt", "2a", 0, 0, 0], ["Cl", "8h", 0.2416, 0.2416, 0], ["F", "4e", 0, 0, 0.2156]], "relaxed_in": "r²SCAN", "starting_structure": "a calculated one from the Alexandria database"}, "values": {"refractive_index_at_long_wavelengths": 1.78, "electronic_permittivity": 3.18, "refractive_index_at_589_nm": 1.83, "refractive_index_at_589_nm_by_polarisation": {"across c": 1.9, "along c": 1.68}, "birefringence_at_long_wavelengths": 0.188, "birefringence_at_589_nm": 0.222, "abbe_number": 23, "onset_of_direct_absorption_at_1_per_μm_eV": 4.06, "onset_above_band_gap_eV": 0.72, "onset_of_direct_absorption_at_10_per_μm_eV": 4.56, "direct_absorption_at_589_nm_per_μm": 0, "efficiency_of_an_ideal_solar_cell_0.5_μm_thick_by_direct_absorption_percent": 0.4}, "ground_state": {"method": "r²SCAN", "program": "dft", "energy_above_hull_meV_per_atom": 35, "magnetic_order": "none"}, "notes_on_the_results": {"notes": ["Every transition is moved up by 1.21 eV, which makes the least direct gap 3.34 eV, as in HSE06. That is also its band gap.", "The transition across r²SCAN's least direct gap, at the zone-boundary point k = (0.5, 0.5, 0), is forbidden or nearly so: its Kane energy 2|p|²/m is under 0.01 eV. The first transition at that point whose mean Kane energy is 1 eV or more lies 1.76 eV higher.", "Direct absorption that is under 1 per μm, but can still matter in a thick piece, begins at the least direct gap of 3.34 eV.", "Some polarisation reaches 1 per μm at 3.96 eV, and at 4.49 eV all of them do, a spread of 0.53 eV. By axis, it is first reached at 3.96 eV across c and 4.49 eV along c. In between, the strongest absorption falls back to 1.2 per μm, at 4.49 eV.", "Up to 10 eV, the mean ε₂, smoothed by 0.1 eV, has peaks of 3.5 at 5.4 eV and 3.8 at 7.4 eV.", "Spin–orbit coupling, which is left out, narrows the least direct gap by 0.15 eV, and may move the onsets by as much."]}, "run_times": {"this_property": ["HSE06 single point with band energies (9 atoms, 75 k-points, bands at 4 k-points): 17 s on 16 vCPUs (Intel Xeon).", "r²SCAN single point with independent-particle optics (9 atoms, 75 k-points, 84 bands, k·p interpolation between the k-points): 36 s on 4 vCPUs (Intel Xeon).", "r²SCAN single point with independent-particle optics (9 atoms, 75 k-points, 1 k-point for the optics, 21 empty bands): 10 s on 4 vCPUs (Intel Xeon).", "Together these used 7.6 vCPU-minutes."]}}